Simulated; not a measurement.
{"material": "amorphous SiO₂/largely crystalline HfO₂ with an oxide layer of 75% Zr and 25% Ta", "family": "dipole layers between amorphous silica and largely crystalline hafnia", "design": {"dopant": "Zr", "codopant": "Ta", "share": 25}, "added_cations_1e14_per_cm2": {"Ta": 1.81, "Zr": 5.44}, "method": "Learned potentials made this structure. NEP89 quenched the two films, and PET-MAD relaxed them, and then, with every mass set to 25 u, melted the middle of the stack at 5000 K, held it at 3200 K for 4.5 ps, cooled it to 1400 K in 9 ps and then to 100 K, and relaxed it. r²SCAN at 500 eV (PAW, Γ point, dipole correction) then relaxed it for up to 12 steps, towards 0.12 eV/Å. Atoms tagged 0 stayed where the potentials put them, and those tagged 2 moved as one body. The undoped stacks' and crystalline oxides' values were calculated beforehand in the DFT code, with the same PAW files. A threshold shift is the vacuum step of a blank, which is the same stack with a layer of HfO₂, less this stack's.", "check_against_measurements": "This method missed its check: for six elements, differences between mean shifts were 0.32 V off, where 0.25 was allowed and predicting no change gives 0.44. That supports a large change's direction, and not its size. The other quantities are unchecked. No measured shift was compared for Zr.", "limits": "There is no silicon channel, gate metal or fixed charge, and the layer was put at the interface by hand. The potentials have no explicit long-range electrostatics. PET-MAD's energies favour large dipoles more than r²SCAN's do, so it probably exaggerates differences between layers. The slab's free faces can set its gap. The melt's height is fixed by an assumed volume for each oxide, which the added thickness mostly repeats.", "note": "This is one small glass. Its step scatters from glass to glass by 0.6 to 1.2 V, depending on the layer, so only the mean of many is a prediction. A state's shares are as the DFT code divides it among the atoms, and another division would give other shares.", "zero_of_the_shifts": "The blank only adds HfO₂ to HfO₂, which should shift nothing, yet its vacuum step lies 0.26 ± 0.05 V from that of the stack with no layer, for an unknown cause. So the zero of these shifts is unsure by about that much, and those from the blank were mostly more negative than the measured ones. This layer's mean shift is negative from the blank and positive from the stack with no layer, so the calculation doesn't show which way it moves a threshold.", "threshold_shift_of_all_cells_V": {"mean": -0.126, "standard_error": 0.059, "cells": 127, "mean_from_the_stack_with_no_layer": 0.139}, "r2SCAN": {"vacuum_step_hafnia_less_silica_eV": -1.24, "slab_gap_eV": 4.261, "highest_filled_state_shares": {"Si": 0.0, "O": 0.94, "Hf": 0.03, "Zr": 0.02, "Ta": 0.01}, "lowest_empty_state_shares": {"Si": 0.01, "O": 0.35, "Hf": 0.05, "Zr": 0.5, "Ta": 0.1}, "threshold_shift_V": -0.3, "largest_force_left_eV_per_angstrom": 0.129, "dopants": {"Ta": {"effective_coordination_number": 4.35, "oxygen_bond_angstrom": 1.913, "share_of_its_oxygens_on_Si": 0.12, "share_of_its_oxygens_on_Hf": 0.62}, "Zr": {"effective_coordination_number": 4.97, "oxygen_bond_angstrom": 2.059, "share_of_its_oxygens_on_Si": 0.32, "share_of_its_oxygens_on_Hf": 0.6}}, "Si_O_Si_bridges": 43, "oxygens_on_one_Si": 10, "O_O_bonds": 0}, "structure_from_the_learned_potentials": {"cell_angstrom": [10.5, 10.5, 30.0], "elements": "Si O Si O O O O Si Si Si O Si Si O O O O O Si O O O Si Si O O Si O O Si Si O Si O O O O O Si O O Si O O O O O Si Si O O O O Si Si O O O O O O Si Si O O O O Si O Si O O O Hf Hf O Hf Hf O Hf Hf O O O O O O O O O Hf Hf Hf O O O O O O O Hf Hf Hf Hf O O O O Hf O O O Hf O O Hf O O O O O Hf O O O O O Hf O O O O Hf O Hf Hf Hf Hf O O O O O Hf O O O O O Zr O O Zr Zr Ta Ta Zr Zr O O O O O O Zr O O O O", "tags": "1111100100001101100111010101011000010011100001010010110000011100101110112221112112112111112221111212111212121111121222121121221211121111121112211111111111111111111111111", "positions_angstrom": [[6.37, 6.625, 10.02], [8.678, 0.464, 12.813], [1.938, 4.21, 10.858], [3.153, 0.706, 12.838], [7.171, 0.347, 10.043], [4.228, 0.771, 6.274], [3.615, 0.023, 8.629], [10.126, 6.044, 10.37], [8.544, 1.323, 6.39], [1.654, 8.799, 6.894], [7.317, 7.693, 6.371], [6.32, 3.353, 6.426], [6.285, 4.849, 12.669], [7.229, 3.083, 10.239], [10.498, 6.438, 8.815], [1.056, 8.586, 12.9], [8.877, 5.022, 10.36], [3.289, 8.769, 6.725], [4.272, 9.977, 7.244], [6.635, 7.87, 11.021], [0.625, 0.918, 12.471], [6.073, 6.0, 13.76], [1.027, 1.058, 6.105], [5.846, 2.967, 9.437], [3.034, 5.487, 8.291], [5.008, 1.807, 10.196], [7.544, 6.204, 7.014], [9.821, 7.297, 11.372], [8.376, 9.32, 8.254], [5.858, 0.643, 10.958], [8.353, 3.73, 11.185], [3.107, 3.1, 7.4], [0.102, 6.146, 7.236], [7.594, 2.522, 5.841], [7.888, 10.376, 5.974], [9.5, 2.618, 11.392], [9.104, 5.886, 6.707], [1.35, 9.315, 8.436], [2.025, 1.349, 11.829], [9.7, 0.232, 10.29], [0.751, 5.218, 11.179], [2.081, 4.222, 7.935], [1.308, 1.248, 7.711], [0.946, 4.78, 6.928], [2.177, 1.953, 5.327], [2.206, 2.964, 11.862], [8.712, 1.345, 8.034], [5.566, 8.573, 12.073], [7.343, 9.203, 6.974], [6.665, 4.953, 6.434], [6.087, 1.15, 12.497], [1.139, 9.95, 5.847], [4.99, 9.788, 11.145], [4.017, 5.508, 9.539], [8.544, 0.18, 9.158], [5.803, 9.532, 7.366], [6.145, 2.661, 7.904], [0.892, 7.412, 6.586], [7.179, 6.339, 8.593], [6.275, 5.437, 11.137], [1.574, 3.644, 9.371], [9.689, 1.034, 11.734], [2.012, 0.276, 8.822], [4.918, 3.121, 5.589], [3.239, 5.17, 10.906], [10.025, 1.533, 5.745], [1.96, 0.81, 10.322], [10.31, 7.532, 12.922], [5.021, 4.304, 9.287], [3.613, 2.255, 6.1], [4.825, 6.887, 9.544], [4.221, 7.991, 12.867], [2.061, 9.695, 22.824], [9.067, 8.024, 23.954], [0.328, 5.587, 22.346], [0.337, 6.523, 20.435], [9.084, 2.7, 21.748], [5.664, 2.547, 17.673], [9.077, 4.597, 22.851], [3.82, 5.599, 18.371], [5.529, 8.114, 20.334], [7.318, 6.778, 24.082], [6.491, 3.605, 16.024], [7.23, 1.137, 21.57], [5.566, 1.631, 23.528], [3.885, 1.103, 21.503], [0.394, 1.383, 17.562], [8.861, 7.148, 18.343], [5.569, 7.198, 18.559], [3.201, 2.512, 15.291], [3.808, 0.296, 23.361], [7.31, 0.295, 23.373], [5.565, 8.032, 23.948], [7.369, 9.016, 20.475], [3.82, 3.668, 21.287], [3.754, 9.063, 20.477], [3.902, 1.559, 17.694], [3.82, 9.218, 24.664], [2.678, 4.047, 18.058], [9.068, 1.627, 23.544], [0.343, 0.554, 19.568], [2.086, 2.578, 16.91], [3.735, 0.474, 19.478], [3.828, 5.59, 22.344], [2.235, 10.037, 15.519], [2.067, 1.631, 23.526], [3.773, 6.353, 20.388], [2.056, 7.125, 22.147], [7.242, 5.826, 18.397], [5.586, 9.823, 18.749], [5.72, 1.161, 15.079], [9.09, 1.716, 19.92], [2.067, 2.686, 21.727], [5.578, 4.604, 22.841], [8.385, 4.204, 17.859], [0.307, 0.293, 23.371], [5.558, 7.124, 22.142], [3.818, 6.776, 24.085], [5.609, 4.415, 18.538], [0.313, 9.213, 24.673], [7.686, 9.583, 15.976], [7.385, 0.489, 19.636], [7.307, 9.216, 24.673], [2.06, 9.789, 18.603], [2.077, 4.601, 22.843], [0.318, 6.773, 24.091], [7.326, 3.666, 21.311], [7.333, 5.588, 22.344], [0.329, 3.677, 21.309], [0.325, 9.107, 20.376], [0.962, 3.973, 15.838], [5.567, 9.696, 22.812], [1.652, 8.602, 16.805], [9.035, 10.033, 18.732], [2.018, 7.873, 20.154], [9.187, 7.865, 20.17], [5.566, 2.694, 21.728], [2.064, 8.027, 23.953], [2.078, 1.686, 19.794], [8.891, 5.366, 15.365], [0.374, 1.14, 21.572], [9.071, 7.12, 22.146], [9.061, 9.691, 22.827], [4.44, 6.617, 14.725], [6.485, 9.055, 13.306], [4.761, 8.535, 15.631], [9.21, 7.978, 14.017], [5.165, 3.718, 12.937], [2.443, 7.527, 15.09], [9.036, 7.453, 15.955], [7.368, 6.302, 20.365], [3.003, 5.27, 14.217], [2.662, 9.211, 13.807], [4.486, 2.119, 13.863], [1.36, 5.622, 15.022], [8.324, 3.758, 16.056], [7.179, 0.184, 14.052], [9.157, 0.439, 16.87], [7.77, 4.121, 12.663], [0.489, 6.806, 16.354], [7.318, 1.348, 17.726], [2.424, 7.211, 18.273], [0.353, 6.09, 13.538], [4.334, 5.889, 16.521], [6.056, 8.687, 16.986], [8.849, 1.965, 15.512], [5.603, 1.817, 19.687], [10.246, 9.201, 16.512], [7.096, 6.963, 16.58]]}, "structure_after_r2SCAN": {"cell_angstrom": [10.5, 10.5, 30.0], "elements": "Si O Si O O O O Si Si Si O Si Si O O O O O Si O O O Si Si O O Si O O Si Si O Si O O O O O Si O O Si O O O O O Si Si O O O O Si Si O O O O O O Si Si O O O O Si O Si O O O Hf Hf O Hf Hf O Hf Hf O O O O O O O O O Hf Hf Hf O O O O O O O Hf Hf Hf Hf O O O O Hf O O O Hf O O Hf O O O O O Hf O O O O O Hf O O O O Hf O Hf Hf Hf Hf O O O O O Hf O O O O O Zr O O Zr Zr Ta Ta Zr Zr O O O O O O Zr O O O O", "tags": "1111100100001101100111010101011000010011100001010010110000011100101110112221112112112111112221111212111212121111121222121121221211121111121112211111111111111111111111111", "positions_angstrom": [[6.403, 6.683, 9.99], [8.706, 0.678, 12.706], [1.942, 4.264, 10.838], [3.267, 0.827, 12.712], [7.193, 0.415, 10.048], [4.228, 0.771, 6.274], [3.615, 0.023, 8.629], [10.152, 6.096, 10.36], [8.544, 1.323, 6.39], [1.654, 8.799, 6.894], [7.317, 7.693, 6.371], [6.32, 3.353, 6.426], [6.438, 4.977, 12.652], [7.239, 3.162, 10.2], [10.498, 6.438, 8.815], [1.376, 8.838, 12.591], [8.835, 5.169, 10.358], [3.289, 8.769, 6.725], [4.272, 9.977, 7.244], [6.794, 7.963, 10.897], [0.66, 1.084, 12.436], [6.329, 6.18, 13.684], [1.027, 1.058, 6.105], [5.847, 3.037, 9.42], [3.034, 5.487, 8.291], [5.006, 1.878, 10.175], [7.544, 6.204, 7.014], [10.029, 7.45, 11.237], [8.376, 9.32, 8.254], [5.87, 0.732, 10.931], [8.395, 3.806, 11.104], [3.107, 3.1, 7.4], [0.102, 6.146, 7.236], [7.594, 2.522, 5.841], [7.888, 10.376, 5.974], [9.575, 2.714, 11.194], [9.104, 5.886, 6.707], [1.35, 9.315, 8.436], [2.076, 1.434, 11.785], [9.733, 0.246, 10.259], [0.673, 5.15, 11.172], [2.081, 4.222, 7.935], [1.308, 1.248, 7.711], [0.946, 4.78, 6.928], [2.177, 1.953, 5.327], [2.313, 3.043, 11.833], [8.712, 1.345, 8.034], [5.777, 8.657, 11.978], [7.343, 9.203, 6.974], [6.665, 4.953, 6.434], [6.076, 1.298, 12.458], [1.139, 9.95, 5.847], [5.06, 9.849, 11.116], [4.017, 5.584, 9.534], [8.544, 0.18, 9.158], [5.803, 9.532, 7.366], [6.145, 2.661, 7.904], [0.892, 7.412, 6.586], [7.179, 6.339, 8.593], [6.321, 5.528, 11.123], [1.593, 3.654, 9.37], [9.763, 1.158, 11.63], [2.012, 0.276, 8.822], [4.918, 3.121, 5.589], [3.191, 5.295, 10.885], [10.025, 1.533, 5.745], [1.961, 0.865, 10.296], [10.644, 7.779, 12.716], [5.022, 4.371, 9.304], [3.613, 2.255, 6.1], [4.847, 6.952, 9.546], [4.47, 7.952, 12.686], [2.491, 9.965, 22.442], [9.497, 8.293, 23.572], [0.758, 5.857, 21.964], [0.761, 6.786, 20.044], [9.513, 2.975, 21.372], [6.156, 2.71, 17.148], [9.506, 4.867, 22.47], [4.26, 5.79, 18.111], [5.892, 8.384, 19.974], [7.747, 7.048, 23.7], [7.256, 3.907, 15.827], [7.63, 1.411, 21.201], [5.995, 1.901, 23.146], [4.251, 1.408, 21.116], [0.692, 1.567, 17.283], [9.203, 7.43, 17.97], [6.007, 7.359, 18.281], [3.201, 2.633, 15.093], [4.238, 0.566, 22.979], [7.739, 0.565, 22.991], [5.994, 8.302, 23.566], [7.737, 9.262, 20.137], [4.248, 3.959, 20.866], [4.147, 9.359, 20.145], [4.277, 1.881, 17.364], [4.249, 9.488, 24.282], [2.935, 4.433, 17.688], [9.497, 1.897, 23.162], [0.725, 0.76, 19.239], [2.372, 2.756, 16.859], [4.173, 0.758, 19.109], [4.257, 5.86, 21.962], [2.624, 10.201, 15.257], [2.496, 1.901, 23.144], [4.21, 6.64, 20.048], [2.486, 7.394, 21.766], [7.666, 5.948, 18.047], [5.932, 10.003, 18.338], [5.931, 1.652, 15.077], [9.488, 1.935, 19.585], [2.497, 2.963, 21.338], [6.008, 4.874, 22.459], [9.051, 4.496, 17.638], [0.736, 0.563, 22.989], [5.988, 7.394, 21.76], [4.247, 7.046, 23.703], [6.036, 4.563, 18.161], [0.743, 9.483, 24.291], [7.921, 9.769, 15.739], [7.788, 0.708, 19.295], [7.736, 9.486, 24.291], [2.422, 10.022, 18.278], [2.506, 4.871, 22.461], [0.748, 7.042, 23.709], [7.751, 3.926, 20.932], [7.762, 5.858, 21.962], [0.756, 3.951, 20.922], [0.728, 9.345, 20.066], [0.867, 4.013, 15.761], [5.996, 9.966, 22.43], [2.027, 8.808, 16.53], [9.449, 10.218, 18.448], [2.42, 8.145, 19.798], [9.567, 8.124, 19.784], [5.994, 2.961, 21.331], [2.493, 8.297, 23.571], [2.465, 1.999, 19.302], [9.512, 5.636, 15.047], [0.844, 1.424, 21.194], [9.5, 7.39, 21.764], [9.491, 9.961, 22.445], [4.553, 6.652, 14.499], [6.65, 9.281, 13.177], [4.96, 8.674, 15.304], [9.55, 8.239, 13.798], [5.21, 3.97, 12.964], [2.644, 7.662, 14.817], [9.365, 7.704, 15.73], [7.859, 6.505, 19.992], [3.085, 5.249, 14.409], [3.007, 9.305, 13.572], [4.529, 2.308, 13.745], [1.375, 5.733, 14.952], [9.13, 3.978, 15.85], [7.286, 0.441, 13.98], [9.526, 0.602, 16.532], [7.855, 4.143, 12.608], [0.812, 6.999, 16.274], [7.76, 1.539, 17.397], [2.924, 7.474, 17.945], [0.787, 6.387, 13.307], [4.859, 6.158, 16.311], [6.301, 8.714, 16.647], [9.244, 2.098, 15.217], [6.012, 2.0, 19.294], [10.614, 9.401, 16.179], [7.48, 7.085, 16.249]]}, "run_times": ["melt and quench of 2 cells with the learned potential PET-MAD, 64 runs (169 atoms): 3,575 to 5,745 s each on 4 vCPUs (AMD EPYC).", "r²SCAN relaxation, 128 runs (169 atoms): 101 to 1,097 s each on 16 vCPUs (AMD EPYC, Intel Xeon).", "HSE06 single point, 4 runs (169 atoms): 649 to 826 s each on 16 vCPUs (AMD EPYC, Intel Xeon)."]}